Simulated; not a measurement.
{"formula": "GdAgS2", "space_group": "P4_12_12", "property": "magnetic ordering temperature, exchange couplings and magnons", "method": {"name": "r²SCAN fit to collinear orders' energies, with a classical Monte Carlo", "program": "The DFT code and UppASD 6.0.2", "known_error": "Our tests had too few crystals with such spins to give its error."}, "notes": ["These values belong to the calculated collinear order, which may well not be the real one, and another order would have others.", "The couplings are from the energies of collinear orders, with the relaxed crystal held. 23 runs were made, in cells of up to 64 atoms. The k-meshes have 8 to 18 points.", "The model leaves out anisotropy, which can hold a collinear order against a small gain.", "The Curie–Weiss temperature is much rougher than an ordering temperature, and can have the wrong sign where couplings compete.", "A coupling's neighbours are the number of such pairs that an atom of its first site has, on average.", "With the same couplings, quantum spins S would have mean-field and Curie–Weiss temperatures (S + 1)/S times as large as these classical ones.", "The model leaves out the spins' dipolar energy, which matters where they order at a few kelvin.", "The remaining notes are on the crystal's structure and ground state.", "The gap in r²SCAN is typically 20 to 30% too narrow, by our tests.", "r²SCAN can choose the wrong magnetic order, or give one to a crystal that really has none."], "caution": "Some of these results are doubtful; see the notes after them.", "values": {"neel_temperature_K": null, "mean_field_temperature_K": null, "curie_weiss_temperature_K": -24, "model_keeps_the_order": false, "magnon_bandwidth_meV": null, "mean_spins_with_what_they_induce_μB": {"Gd": 7.0}, "chief_couplings": [{"pair": "Gd–Gd", "distance_Å": 4.12, "neighbours": 1, "spins": "parallel", "J_meV": -0.67}, {"pair": "Gd–Gd", "distance_Å": 4.16, "neighbours": 2, "spins": "opposed", "J_meV": -0.92}, {"pair": "Gd–Gd", "distance_Å": 4.2, "neighbours": 1, "spins": "parallel", "J_meV": -1.0}, {"pair": "Gd–Gd", "distance_Å": 5.44, "neighbours": 2, "spins": "opposed", "J_meV": -0.66}, {"pair": "Gd–Gd", "distance_Å": 5.46, "neighbours": 2, "spins": "opposed", "J_meV": -0.72}]}, "structure": {"cell": {"a": 7.705, "c": 12.563}, "sites": [["Ag", "8b", 0.0188, 0.2615, 0.1891], ["Gd", "8b", 0.0012, 0.2502, 0.6275], ["S", "8b", 0.0227, 0.2275, 0.8489], ["S", "8b", 0.0287, 0.2782, 0.4065]], "relaxed_in": "r²SCAN", "starting_structure": "a measured one from the Crystallography Open Database"}, "ground_state": {"method": "r²SCAN", "program": "dft", "energy_above_hull_meV_per_atom": 0, "magnetic_order": "antiferromagnetic"}, "notes_on_the_results": {"notes": ["They are fitted to E = −Σ J e·e over pairs of unit vectors, so a positive J favours parallel spins. There are 7 couplings, out to 6.8 Å, which take in those of longer bonds. Of the couplings, 2 are too small to tell from none, and taken as none. The fit misses the energies by 0.02 meV per spin, where those energies span 4.6 meV per spin.", "All of one atom's couplings add up to: Gd +2.93 meV. In such a sum each counts as positive where it favours this order. In the model, parallel spins lie 4.6 meV per spin above this order, with the structure held.", "Cooled in UppASD, the model ends in a spiral or canted state, 0.21 meV per spin below this order. That gain is 12.3% of the cooled state's energy. In that state the Gd–Gd pairs at 4.16 Å that are opposed in this order have a mean cosine of −0.45, and the Gd–Gd pairs at 4.20 Å that are parallel in this order have a mean cosine of −0.23.", "In a classical Monte Carlo (UppASD) the cooled state orders at 5.7 K, against 13 K in mean field. Since that state isn't the collinear order that was calculated, neither of its temperatures is given as a value.", "The remaining notes are on the crystal's structure and ground state.", "The crystal's relaxation began in space group P2_1 with 32 atoms in the primitive cell, and ended within 0.03 Å of the higher symmetry of space group P4_12_12.", "Only estimates put some other structures of this formula higher, so one may still be lower. They rest on stored DFT results in the DFT code's r²SCAN+rVV10, shifted by a fit to the scale of the DFT code's r²SCAN. Only the shift depends on structures that a learned potential relaxed."]}, "run_times": {"this_property": ["r²SCAN single point, 23 runs (spin-polarised): from 14 s (32 atoms, 18 k-points) to 1.9 min (64 atoms, 12 k-points) on 16 vCPUs, summing to 19 min.", "UppASD, classical Heisenberg Monte Carlo temperature scan with the model's ground state (8 spins and 32 couplings per cell, supercells of some thousands of spins): 24 s on 16 vCPUs (AMD EPYC).", "Together these used 5.3 vCPU-hours."]}}